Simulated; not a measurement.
{"formula": "HfTiGa2", "space_group": "I4_1md", "property": "electric field gradients and quadrupole couplings", "method": {"name": "r²SCAN", "program": "dft", "known_error": "In our tests on 74 crystals, none a known magnet or with a U, 83 quadrupole couplings lay typically 10% from the measured ones, but small ones can be far off, and in four salts with nearly degenerate d orbitals Fe's Mössbauer splittings were mostly 1.6 to 3 times too large."}, "notes": ["The gradients are for atoms at rest. Vzz is the tensor's principal value of largest size. A coupling is the size of eQVzz/h, for the isotope's tabulated quadrupole moment Q (Stone, IAEA, INDC(NDS)-0833, 2021). A site's number counts its element's sites in the structure's order.", "Spin–orbit coupling is left out, which can move the gradients at and beside Hf. In our tests it moved some heavy elements' by next to nothing, and Bi's in Bi₂Se₃ by over half.", "The gradients are those of the magnetic state, whose order, uneven filling of the orbitals or slight distortion can give a site a gradient or an asymmetry that the structure's symmetry forbids. Where it makes a site's atoms differ, the largest is given. An NQR line leaves out the hyperfine field of that order, which would split it."], "caution": "Some of these results are doubtful; see the notes after them.", "values": {"sites": {"Hf": {"Vzz_1e21_V_per_m2": -4.47, "asymmetry": 0.02, "isotope": "177Hf", "quadrupole_coupling_size_MHz": 364, "highest_NQR_line_MHz": 78.1}, "Ti": {"Vzz_1e21_V_per_m2": -1.63, "asymmetry": 0.4, "isotope": "49Ti", "quadrupole_coupling_size_MHz": 9.74, "highest_NQR_line_MHz": 2.05}, "Ga1": {"Vzz_1e21_V_per_m2": -2.67, "asymmetry": 0.21, "Vzz_axis": "at right angles to c", "isotope": "69Ga", "quadrupole_coupling_size_MHz": 11.0, "highest_NQR_line_MHz": 5.55}, "Ga2": {"Vzz_1e21_V_per_m2": 2.73, "asymmetry": 0.25, "Vzz_axis": "at right angles to c", "isotope": "69Ga", "quadrupole_coupling_size_MHz": 11.3, "highest_NQR_line_MHz": 5.7}}}, "structure": {"cell": {"a": 3.764, "c": 19.77}, "sites": [["Hf", "4a", 0, 0, 0], ["Ti", "4a", 0, 0, 0.3934], ["Ga", "4a", 0, 0, 0.5315], ["Ga", "4a", 0, 0, 0.8638]], "relaxed_in": "r²SCAN", "starting_structure": "a calculated one from the Open Quantum Materials Database"}, "ground_state": {"method": "r²SCAN", "program": "dft", "energy_above_hull_meV_per_atom": 42, "magnetic_order": "antiferromagnetic"}, "notes_on_the_results": {"notes": ["By Löwdin's projections, Ga1's p orbital along the axis of Vzz holds 0.93 electrons, and the two across it 0.84 each on average; Ga2's p orbital along the axis of Vzz holds 0.79 electrons, and the two across it 0.91 each on average. These counts move charge from anions to cations, so they compare only between sites with like neighbours, and to about 0.03 electron. In our tests an imbalance of under 0.2 electron followed the gradient poorly.", "At Hf and Ti, a coarser mesh of k-points may change the gradient by up to a quarter, or by 0.04 × 10²¹ V/m² where it is small.", "The remaining notes are on the crystal's structure and ground state.", "Only some starts reach its moments, and DFT often gives such a metal moments that the real one lacks, so this one's may not be real."]}, "run_times": {"this_property": ["r²SCAN single point with electric field gradients, 2 runs (16 atoms, spin-polarised): 4.0 min (320 k-points) and 7.9 min (672 k-points) on 16 vCPUs (AMD EPYC).", "r²SCAN single point (16 atoms, 400 k-points, spin-polarised): 5.8 min on 16 vCPUs (AMD EPYC).", "Together these used 4.7 vCPU-hours."]}}